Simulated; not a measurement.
{"formula": "TiV3Sb2(PO4)6", "space_group": "P1", "property": "refractive index and optical absorption", "method": {"name": "r²SCAN+U by independent particles, moved to HSE06's gap, without excitons, local fields, phonons or spin–orbit coupling", "program": "dft", "known_error": "We have no test on magnets, and in our tests on 54 other crystals with direct gaps over 1.2 eV, it missed the refractive index measured below the gap by 3% on average."}, "notes": ["HSE06 can hold up moments and open a false gap in a compound that is really a metal, as many with one d electron or a mixed valence are.", "The onsets share the error of HSE06's gap. In our tests on seven magnetic oxides of Ti or V, HSE06's gap was 0.9 to 2.2 eV wider than the measured one.", "Coordinates of k are in the reciprocal axes of the conventional cell.", "The remaining notes are on the crystal's structure and ground state.", "In our tests on oxides, the gap in r²SCAN with a U missed measured ones by 0.5 eV on average, and was about as often too wide as too narrow.", "r²SCAN+U can choose the wrong magnetic order, or give one to a crystal that really has none.", "With a U, an order of the d orbitals can distort a crystal far more than it really does."], "caution": "Some of these results are doubtful; see the notes after them.", "structure": {"cell": {"a": 8.605, "b": 8.61, "c": 8.912, "alpha": 61.23, "beta": 61.24, "gamma": 60.05}, "sites": [["Ti", "1a", 0, 0, 0], ["V", "1a", 0.2063, 0.2059, 0.3886], ["V", "1a", 0.5009, 0.5003, 0.5005], ["V", "1a", 0.7045, 0.704, 0.8874], ["Sb", "1a", 0.3435, 0.337, 0.9831], ["Sb", "1a", 0.8431, 0.8416, 0.4819], ["P", "1a", 0.1047, 0.8152, 0.6873], ["P", "1a", 0.3201, 0.6036, 0.1841], ["P", "1a", 0.3984, 0.1063, 0.6815], ["P", "1a", 0.6013, 0.8933, 0.1873], ["P", "1a", 0.8175, 0.3991, 0.6787], ["P", "1a", 0.8971, 0.3203, 0.1814], ["O", "1a", 0.0482, 0.8491, 0.8616], ["O", "1a", 0.0916, 0.3001, 0.1835], ["O", "1a", 0.1323, 0.7648, 0.1796], ["O", "1a", 0.1358, 0.9793, 0.5181], ["O", "1a", 0.2464, 0.0539, 0.8533], ["O", "1a", 0.2664, 0.627, 0.6849], ["O", "1a", 0.3029, 0.4282, 0.1822], ["O", "1a", 0.3531, 0.548, 0.3575], ["O", "1a", 0.3721, 0.1412, 0.5094], ["O", "1a", 0.4255, 0.0879, 0.192], ["O", "1a", 0.4298, 0.2697, 0.6733], ["O", "1a", 0.4822, 0.6406, 0.0109], ["O", "1a", 0.5438, 0.7414, 0.3585], ["O", "1a", 0.5918, 0.9297, 0.684], ["O", "1a", 0.6309, 0.4329, 0.669], ["O", "1a", 0.634, 0.8734, 0.0138], ["O", "1a", 0.7457, 0.3475, 0.3549], ["O", "1a", 0.764, 0.9197, 0.1868], ["O", "1a", 0.7998, 0.5935, 0.6781], ["O", "1a", 0.8451, 0.2496, 0.8535], ["O", "1a", 0.8697, 0.4845, 0.0107], ["O", "1a", 0.9279, 0.7942, 0.6909], ["O", "1a", 0.9319, 0.1353, 0.1673], ["O", "1a", 0.9829, 0.3705, 0.5081]], "relaxed_in": "r²SCAN+U (U = 1.4 eV on Ti and 1 eV on V)", "starting_structure": "a calculated one from the Materials Project"}, "values": {"refractive_index_at_long_wavelengths": 1.84, "electronic_permittivity": 3.37, "refractive_index_at_589_nm": 1.7, "refractive_index_at_589_nm_by_polarisation": {"at 38° from a": 1.56, "at 57° from a": 1.73, "at 25° from c": 1.8}, "birefringence_at_long_wavelengths": 0.125, "birefringence_at_589_nm": 0.234, "abbe_number": null, "onset_of_direct_absorption_at_1_per_μm_eV": 1.73, "onset_above_band_gap_eV": 0.02, "onset_of_direct_absorption_at_10_per_μm_eV": 1.77, "direct_absorption_at_589_nm_per_μm": 1.5, "efficiency_of_an_ideal_solar_cell_0.5_μm_thick_by_direct_absorption_percent": 12.3}, "ground_state": {"method": "r²SCAN+U", "program": "dft", "energy_above_hull_meV_per_atom": 62, "magnetic_order": "ferromagnetic", "kind_of_order_is_decided_in_this_method": false}, "notes_on_the_results": {"notes": ["Every transition is moved up by 1.22 eV, which makes the least direct gap 1.73 eV, as in HSE06. The band gap in HSE06 is 1.70 eV, and without phonons nothing is absorbed between the two.", "The transition across r²SCAN+U's least direct gap, at the zone-boundary point k = (0.5, 0.5, 0), is forbidden or nearly so: its Kane energy 2|p|²/m is under 0.01 eV. No transition at that point up to 3.0 eV higher has a mean Kane energy of 1 eV. But absorption is strong just above that gap, so the transition across the least direct gap doesn't describe the edge.", "The polarisations' onsets lie close together: their spread, from where one reaches 1 per μm to where all do, is 0.02 eV.", "Up to 9 eV, the mean ε₂, smoothed by 0.1 eV, has peaks of 0.36 at 2.8 eV, 0.37 at 3.9 eV, 2.1 at 5.6 eV and 2.9 at 7.7 eV.", "Light of 589 nm lies above the direct gap, so the index there is the real part of a complex one, which we haven't tested and which can change fast with the wavelength. The mean index rises by 0.2509 from 656 to 486 nm, for an Abbe number of 2.8, which doesn't count, since the crystal absorbs at or near those wavelengths.", "Sunlight (AM1.5G) offers 22.4 mA/cm² above the band gap of 1.70 eV, of which a film 500 nm thick on a mirror, with no reflection at its front, absorbs 9.6. With only the radiative loss of a perfect absorber with that gap, a film's efficiency would be 12.3%. That is as uncertain as the absorption near the edge.", "The shift exceeds the gap that it corrects, so the strength of the absorption near the edge is uncertain. Where that absorption is strong, the index is uncertain too, even at long wavelengths. In a magnet one shift for all transitions is crude, and those within an ion's own shell, which colour many such crystals, are missing. If p, d or f levels of Sb form a band edge, spin–orbit coupling mixes them, which can brighten a weak or forbidden transition, though not one that parity forbids.", "The remaining notes are on the crystal's structure and ground state.", "The crystal's relaxation began in space group R3 with 36 atoms in the primitive cell, and didn't keep that symmetry.", "The magnetic order is undecided, since the lowest states are too close to rank with confidence.", "The gap depends on the order: in r²SCAN+U and on the same k-points, another state, with opposed spins and no net moment, has a gap that is 0.05 eV wider."]}, "run_times": {"this_property": ["HSE06 single point with band energies (36 atoms, 3×3×3 k-mesh, bands at 7 k-points, spin-polarised): 2.9 min on 32 vCPUs (AMD EPYC).", "r²SCAN+U single point with independent-particle optics (36 atoms, 144 k-points, 72-point k-mesh for the optics, 255 bands, k·p interpolation between the k-points, spin-polarised): 5.9 min on 16 vCPUs (AMD EPYC).", "r²SCAN+U single point with independent-particle optics (36 atoms, 144 k-points, 1 k-point for the optics, 66 empty bands, spin-polarised): 9.7 min on 16 vCPUs (AMD EPYC).", "Together these used 5.7 vCPU-hours."]}}